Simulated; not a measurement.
{"formula": "AgAuTeSe3", "space_group": "P2_1/m", "property": "point defect", "of": {"defect": "F on Se's site", "site": ["Se", "2e", 0.3977, 0.25, 0.35]}, "method": {"name": "HSE06 supercell at one k-point, with the atoms held where r²SCAN+rVV10 left them after a search in PBEsol, and corrected for its size", "program": "VASP 6.6.1, with our DFT code for the band gap and the permittivities, and pydefect 0.10.1 for the correction", "known_error": "Twenty donors' levels were 0.13 eV from measured ones on average, but the eight deeper than 0.1 eV were 0.3 off and the worst 1.2; those tests had no host whose gap r²SCAN closes."}, "notes": ["A shallow level's depth isn't the hybrid's own, since the model takes its mass and permittivity from the study in r²SCAN.", "The remaining notes are on the crystal's structure and ground state.", "r²SCAN+rVV10 puts Cu's and Ag's filled d levels too high, so such a compound's gap is typically 0.6 to 1.1 eV too narrow, and can close."], "caution": "Some of these results are doubtful; see the notes after them.", "values": {"host_band_gap_eV": 0.22, "stable_charges": [1, 0], "transition_levels": [{"charges": "+1/0", "above_valence_band_eV": 0.2, "below_conduction_band_eV": 0.02, "kind": "shallow donor"}]}, "structure": {"cell": {"a": 4.437, "b": 7.856, "c": 8.646, "beta": 96.69}, "sites": [["Ag", "2e", 0.4893, 0.25, 0.6482], ["Au", "2a", 0, 0, 0], ["Te", "2e", 0.3828, 0.25, 0.9502], ["Se", "2e", 0.3977, 0.25, 0.35], ["Se", "4f", 0.0628, 0.0102, 0.2923]], "relaxed_in": "r²SCAN+rVV10", "starting_structure": "a calculated one, made by putting other elements into a structure from the Materials Project or the Crystallography Open Database and relaxing it with the learned potential PET-OMat"}, "ground_state": {"method": "r²SCAN+rVV10", "program": "our DFT code", "energy_above_hull_meV_per_atom": 36, "magnetic_order": "none"}, "notes_on_the_results": {"notes": ["Charges from +3 to −1 were calculated, in a supercell of 48 atoms whose images lie 11.6 Å apart. There, at one mean-value k-point, away from Γ, VASP relaxed 19 defect structures with PBEsol, and then, with r²SCAN+rVV10, the best at each charge that the defect held. A relaxation stops, often at its first step in the second functional, once it is predicted to gain under 4 meV more in the first or 8 meV in the second, and that gain is counted. One that runs out of steps may have up to 50 meV left. The size correction (after Kumagai and Oba) uses a static permittivity of 11 to 28 by axis, from our DFT code's perturbation theory with r²SCAN. That functional gives this crystal next to no gap, so the permittivity is a rough one, from a coarse k-mesh that avoids the points of high symmetry, and with the response to a field in HSE06. Of two sites it is on the one that is lowest at a charge of +1, by 0.09 eV in PBEsol. Its other charges were started only there, and on another site its levels may differ.", "VASP then ran HSE06 on three of the defect's structures and on the perfect cell, with the atoms held. Those are the states that were stable in r²SCAN or might become so, and the hybrid hasn't tested any other charge. The valence-band top is the perfect cell's highest level, moved by r²SCAN's step from its k-point to the true top, and the gap of 0.2 eV is HSE06's by our DFT code. Spin–orbit coupling is left out, and may narrow that gap by up to a few tenths of an eV.", "As the Fermi level rises through the gap, the defect's charge goes from +1 to 0. (+1/0) is shallow: no deeper state of its electron was found, and a hydrogen-like model with a calculated band mass of 0.39 free-electron masses binds it by roughly 0.02 eV. No negative state was found to be stable in the gap (though the crossing (+1/−1) lies only 0.16 eV inside the conduction band).", "Counting from the valence-band top, the study from r²SCAN+rVV10's energies, in the same gap, has (+1/0) at 0.07 eV.", "At a charge of +1, it has 1 Se at 2.02 Å and 1 Ag at 2.27 Å, where Se had 2 Se at 2.42 Å and 1 Ag at 2.56 Å (of which 1 Se is now 3.37 Å away), and lies 1.0 Å off the site.", "With so narrow a gap in r²SCAN the bands are far from parabolic, so the band mass is rough, and so is a shallow level's depth. Only the nearest neighbours are listed, so longer bonds may be left out.", "In r²SCAN+rVV10 the crystal's bands meet or nearly do, so its step to the valence-band top is rough."]}, "run_times": {"this_property": ["Our DFT code, r²SCAN single point, 2 runs (12 atoms): 9 s (45 k-points) and 44 s (300 k-points) on 4 vCPUs (Intel Xeon 6975P-C).", "Our DFT code, r²SCAN single point with band energies, 3 runs (12 atoms): from 22 s (160 k-points, bands at 10 k-points) to 40 s (160 k-points, bands at 248 k-points) on 4 vCPUs, summing to 85 s.", "Our DFT code, HSE06 single point with band energies (12 atoms, 54 k-points, bands at 7 k-points): 5.2 min on 16 vCPUs (Intel Xeon Platinum 8488C).", "Our DFT code, HSE06 single point (12 atoms, 54 k-points): 3.8 min on 16 vCPUs (AMD EPYC).", "Our DFT code, r²SCAN DFPT permittivity and Born charges with their ground state, stopped by an error (12 atoms, 45 k-points): 6.9 min on 16 vCPUs (Intel Xeon).", "Our DFT code, HSE06 DFPT permittivity and Born charges with their ground state (12 atoms, 45 k-points): 31 min on 32 vCPUs (AMD EPYC).", "Our DFT code, r²SCAN DFPT Γ-point phonons with their ground state (12 atoms, 45 k-points): 69 min on 4 vCPUs (Intel Xeon 6975P-C).", "pydefect, finite-size charge corrections, 19 runs: 2 to 3 s each on 4 vCPUs, summing to 43 s.", "Its runs, timed or not, include those on the perfect crystal, and the semilocal search for the defect's structures."]}}